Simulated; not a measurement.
{"series": "Ions by the loss of X from SeX3, in the gas", "what_changes": "the ligand X", "about": "These values are gathered from the members' own records, and the series may have further members that aren't given here. A pair of members is compared in the methods that have both. The methods disagree on it if two put it in opposite orders, each by more than any stated margin, and it's otherwise too close to tell if one is within that margin. Signs are counted likewise. A percentage is null where the mean size is within the margin. Agreement between methods doesn't show that they're right.", "quantities": [{"quantity": "the threshold at 0 K of dissociative attachment, with the electron on what is lost, in eV", "methods_and_checks": ["A threshold is the least energy that an electron has to bring for the parts at rest, with no barrier or resonance calculated, and a negative one means that the step gives out energy. Single points in PySCF, in a triple-zeta basis with diffuse functions (quadruple zeta for CCSD(T)), on ωB97X-D3(BJ) structures, with a shared spin–orbit shift and, unless the value is vertical, zero-point energy. A member may never have been made. Each ion has the lowest form that any start reached. Other isomers weren't searched for, and may lie lower. Thresholds of attachment aren't checked against measurements."], "members": [{"member": "e⁻ + SeF3 → SeF2 + F⁻ (X = F)", "ωB97M-V": -0.68, "PBE0-D3(BJ)": -0.47, "r²SCAN-D4": -0.28, "B2GP-PLYP-D3(BJ)": -0.7, "CCSD(T)": -0.75}, {"member": "e⁻ + SeCl3 → SeCl2 + Cl⁻ (X = Cl)", "ωB97M-V": -2.57, "PBE0-D3(BJ)": -2.23, "r²SCAN-D4": -2.09, "B2GP-PLYP-D3(BJ)": -2.45, "CCSD(T)": -2.57}, {"member": "e⁻ + SeBr3 → SeBr2 + Br⁻ (X = Br)", "ωB97M-V": -2.69, "PBE0-D3(BJ)": -2.33, "r²SCAN-D4": -2.2, "B2GP-PLYP-D3(BJ)": -2.52, "CCSD(T)": -2.69}, {"member": "e⁻ + SeI3 → SeI2 + I⁻ (X = I)", "ωB97M-V": -2.77, "PBE0-D3(BJ)": -2.38, "r²SCAN-D4": -2.29, "B2GP-PLYP-D3(BJ)": -2.52, "CCSD(T)": -2.72}], "agreement": {"margin": 0.05, "all methods": {"on_each_member's_sign": {"agree": 4, "disagree": 0}, "on_each_pair's_order": {"agree": 5, "disagree": 0, "too_close_to_tell": 1}}, "PBE0-D3(BJ) against ωB97M-V": {"on_each_member's_sign": {"agree": 4, "disagree": 0}, "on_each_pair's_order": {"agree": 5, "disagree": 0, "too_close_to_tell": 1}, "mean_difference": 0.325, "mean_absolute_difference_as_percent_of_the_mean_size": 14.9, "mean_absolute_difference_in_changes_between_members_as_percent_of_their_mean_size": 8.8}, "r²SCAN-D4 against ωB97M-V": {"on_each_member's_sign": {"agree": 4, "disagree": 0}, "on_each_pair's_order": {"agree": 6, "disagree": 0}, "mean_difference": 0.462, "mean_absolute_difference_as_percent_of_the_mean_size": 21.2, "mean_absolute_difference_in_changes_between_members_as_percent_of_their_mean_size": 4.2}, "B2GP-PLYP-D3(BJ) against ωB97M-V": {"on_each_member's_sign": {"agree": 4, "disagree": 0}, "on_each_pair's_order": {"agree": 5, "disagree": 0, "too_close_to_tell": 1}, "mean_difference": 0.13, "mean_absolute_difference_as_percent_of_the_mean_size": 6.4, "mean_absolute_difference_in_changes_between_members_as_percent_of_their_mean_size": 13.5}, "CCSD(T) against ωB97M-V": {"on_each_member's_sign": {"agree": 4, "disagree": 0}, "on_each_pair's_order": {"agree": 5, "disagree": 0, "too_close_to_tell": 1}, "mean_difference": -0.005, "mean_absolute_difference_as_percent_of_the_mean_size": 1.4, "mean_absolute_difference_in_changes_between_members_as_percent_of_their_mean_size": 5.6}}}, {"quantity": "the threshold at 0 K of dissociative ionisation, in eV", "methods_and_checks": ["A threshold is the least energy that an electron has to bring for the parts at rest, with no barrier or resonance calculated, and a negative one means that the step gives out energy. Single points in PySCF, in a triple-zeta basis with diffuse functions (quadruple zeta for CCSD(T)), on ωB97X-D3(BJ) structures, with a shared spin–orbit shift and, unless the value is vertical, zero-point energy. A member may never have been made. Each ion has the lowest form that any start reached. Other isomers weren't searched for, and may lie lower. The check that follows covers only the members that are marked as within it. On 16 measured thresholds of dissociative ionisation (of halomethanes, three hydrides and three carbonyls), ωB97M-V is off by a mean of 0.25 eV (2.1%), which passes the limit of 3% that was set beforehand, as do its trends."], "members": [{"member": "e⁻ + SeF3 → SeF2⁺ + F + 2 e⁻ (X = F)", "ωB97M-V": 12.49, "PBE0-D3(BJ)": 12.52, "r²SCAN-D4": 12.69, "B2GP-PLYP-D3(BJ)": 12.46, "CCSD(T)": 12.46}, {"member": "e⁻ + SeCl3 → SeCl2⁺ + Cl + 2 e⁻ (X = Cl)", "ωB97M-V": 10.25, "PBE0-D3(BJ)": 10.42, "r²SCAN-D4": 10.52, "B2GP-PLYP-D3(BJ)": 10.26, "CCSD(T)": 10.24}, {"member": "e⁻ + SeBr3 → SeBr2⁺ + Br + 2 e⁻ (X = Br)", "ωB97M-V": 9.5, "PBE0-D3(BJ)": 9.75, "r²SCAN-D4": 9.85, "B2GP-PLYP-D3(BJ)": 9.6, "CCSD(T)": 9.57}, {"member": "e⁻ + SeI3 → SeI2⁺ + I + 2 e⁻ (X = I)", "ωB97M-V": 8.72, "PBE0-D3(BJ)": 8.95, "r²SCAN-D4": 8.98, "B2GP-PLYP-D3(BJ)": 8.81, "CCSD(T)": 8.74}], "agreement": {"margin": 0.05, "all methods": {"on_each_member's_sign": {"agree": 4, "disagree": 0}, "on_each_pair's_order": {"agree": 6, "disagree": 0}}, "PBE0-D3(BJ) against ωB97M-V": {"on_each_member's_sign": {"agree": 4, "disagree": 0}, "on_each_pair's_order": {"agree": 6, "disagree": 0}, "mean_difference": 0.17, "mean_absolute_difference_as_percent_of_the_mean_size": 1.7, "mean_absolute_difference_in_changes_between_members_as_percent_of_their_mean_size": 6.0}, "r²SCAN-D4 against ωB97M-V": {"on_each_member's_sign": {"agree": 4, "disagree": 0}, "on_each_pair's_order": {"agree": 6, "disagree": 0}, "mean_difference": 0.27, "mean_absolute_difference_as_percent_of_the_mean_size": 2.6, "mean_absolute_difference_in_changes_between_members_as_percent_of_their_mean_size": 3.8}, "B2GP-PLYP-D3(BJ) against ωB97M-V": {"on_each_member's_sign": {"agree": 4, "disagree": 0}, "on_each_pair's_order": {"agree": 6, "disagree": 0}, "mean_difference": 0.0425, "mean_absolute_difference_as_percent_of_the_mean_size": 0.6, "mean_absolute_difference_in_changes_between_members_as_percent_of_their_mean_size": 3.9}, "CCSD(T) against ωB97M-V": {"on_each_member's_sign": {"agree": 4, "disagree": 0}, "on_each_pair's_order": {"agree": 6, "disagree": 0}, "mean_difference": 0.0125, "mean_absolute_difference_as_percent_of_the_mean_size": 0.3, "mean_absolute_difference_in_changes_between_members_as_percent_of_their_mean_size": 2.7}}}, {"quantity": "the threshold at 0 K of dissociative attachment, with the electron on what remains, in eV", "methods_and_checks": ["A threshold is the least energy that an electron has to bring for the parts at rest, with no barrier or resonance calculated, and a negative one means that the step gives out energy. Single points in PySCF, in a triple-zeta basis with diffuse functions (quadruple zeta for CCSD(T)), on ωB97X-D3(BJ) structures, with a shared spin–orbit shift and, unless the value is vertical, zero-point energy. A member may never have been made. Each ion has the lowest form that any start reached. Other isomers weren't searched for, and may lie lower. Thresholds of attachment aren't checked against measurements."], "members": [{"member": "e⁻ + SeF3 → SeF2⁻ + F (X = F)", "ωB97M-V": 0.57, "PBE0-D3(BJ)": 0.6, "r²SCAN-D4": 0.78, "B2GP-PLYP-D3(BJ)": 0.5, "CCSD(T)": 0.57}, {"member": "e⁻ + SeCl3 → SeCl2⁻ + Cl (X = Cl)", "ωB97M-V": -1.38, "PBE0-D3(BJ)": -1.18, "r²SCAN-D4": -1.12, "B2GP-PLYP-D3(BJ)": -1.4, "CCSD(T)": -1.42}, {"member": "e⁻ + SeBr3 → SeBr2⁻ + Br (X = Br)", "ωB97M-V": -1.92, "PBE0-D3(BJ)": -1.61, "r²SCAN-D4": -1.54, "B2GP-PLYP-D3(BJ)": -1.79, "CCSD(T)": -1.87}, {"member": "e⁻ + SeI3 → SeI2⁻ + I (X = I)", "ωB97M-V": -2.28, "PBE0-D3(BJ)": -1.97, "r²SCAN-D4": -1.98, "B2GP-PLYP-D3(BJ)": -2.08, "CCSD(T)": -2.2}], "agreement": {"margin": 0.05, "all methods": {"on_each_member's_sign": {"agree": 4, "disagree": 0}, "on_each_pair's_order": {"agree": 6, "disagree": 0}}, "PBE0-D3(BJ) against ωB97M-V": {"on_each_member's_sign": {"agree": 4, "disagree": 0}, "on_each_pair's_order": {"agree": 6, "disagree": 0}, "mean_difference": 0.212, "mean_absolute_difference_as_percent_of_the_mean_size": 13.8, "mean_absolute_difference_in_changes_between_members_as_percent_of_their_mean_size": 10.5}, "r²SCAN-D4 against ωB97M-V": {"on_each_member's_sign": {"agree": 4, "disagree": 0}, "on_each_pair's_order": {"agree": 6, "disagree": 0}, "mean_difference": 0.287, "mean_absolute_difference_as_percent_of_the_mean_size": 18.7, "mean_absolute_difference_in_changes_between_members_as_percent_of_their_mean_size": 6.1}, "B2GP-PLYP-D3(BJ) against ωB97M-V": {"on_each_member's_sign": {"agree": 4, "disagree": 0}, "on_each_pair's_order": {"agree": 6, "disagree": 0}, "mean_difference": 0.06, "mean_absolute_difference_as_percent_of_the_mean_size": 6.8, "mean_absolute_difference_in_changes_between_members_as_percent_of_their_mean_size": 10.6}, "CCSD(T) against ωB97M-V": {"on_each_member's_sign": {"agree": 4, "disagree": 0}, "on_each_pair's_order": {"agree": 6, "disagree": 0}, "mean_difference": 0.0225, "mean_absolute_difference_as_percent_of_the_mean_size": 2.8, "mean_absolute_difference_in_changes_between_members_as_percent_of_their_mean_size": 4.5}}}]}